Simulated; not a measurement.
{"film": "amorphous In–Ga–Zn oxide (In:Ga:Zn = 1:4:1)", "defect": "an oxygen vacancy", "method": "Plane-wave PAW DFT in VASP 6.6.1, with the potentials In_d, Ga_d_GW, Zn, O and H, at 450 eV, in a periodic amorphous cell of about 72 metal atoms, made self-consistent at the one k-point (¼, ¼, ¼). Each run begins with a rough one in PBEsol, which in a charged cell gives a BRMIX warning, as it starts from neutral atoms. Every run is a single point at a structure that r²SCAN relaxed in our DFT code, in a cell that a learned potential had quenched. A defect's structure is a minimum from a search about one site. It needn't be the lowest there, nor its charge the stable one. The cell has one defect for about 100 O, and a uniform background cancels any charge. Its O are matched to the perfect film's by the least movement, which also names any vacant site, and a distance from the defect is from the nearest of that site and its H. r²SCAN and LAK are meta-GGAs, and HSE06 is a screened hybrid. A shift is a core electron's binding energy, as XPS sees it, less its element's mean in the perfect cell. An initial-state shift has no hole, and is that of the depth of r²SCAN's 1s level, for the metals too. A shift with the hole comes from the cost in total energy of taking an electron from one atom's O 1s, In 3d, Ga 2p or Zn 2p shell and out of the cell, while the valence electrons relax, without spin, and the atoms and the other core electrons are held. That cost less the 1s level's depth is set against its mean over eight O, or two atoms of that metal, drawn at random from the perfect cell, and the difference is added to the initial-state shift. A defect's cell is aligned with the perfect one on the levels of the half of the atoms that lie furthest from the defect. The atoms described are any hydroxyl's O, the nearest metal to any H on metal and, where electrons are trapped, the nearby metal or pair of metals whose spheres gain most s electrons in r²SCAN. Beside an H, those must also match the metals that hold the electrons in our DFT code. If that leaves no O or no metal, the most changed one is added, which is that within 4 Å whose 1s level the defect moves most, up or down. In, Ga and Zn count as bonded to O within 2.65, 2.35 and 2.5 Å, and to H within 2.45, 2.2 and 2.25, and H to O within 1.3.", "film's_making": "The film is modelled by 8 cubic, periodic and stoichiometric cells of 174 atoms, with no surface and no hydrogen of their own. A learned potential cooled each from a melt, at 10 K/ps from 1,900 to 700 K, at no pressure. r²SCAN relaxed the cells to zero pressure, though a cube keeps a shear stress of about 1 GPa, and aged them: it put a vacancy (neutral, and +2) or a proton at each O, or a hydride beside each metal atom, relaxed, undid that and relaxed again, and kept any form that was over 0.04 eV lower with no O–O or metal–metal bond. A wider search can still find lower ones. A sputtered or ALD film isn't made so, and its structure may differ.", "known_errors": "An initial-state shift can have the wrong sign beside a defect: in our first 450 or so defects, r²SCAN's hole added 0.4 to 1.0 eV at a hydroxyl, and took 0.3 to 1.0 eV from a metal with trapped electrons, 0.2 ± 0.1 from a hydride's metal and 0.1 ± 0.2 from an O beside a vacancy. Beside a charged defect that was alone, with no free carriers, the shifts would be roughly 0.2 eV higher for each positive charge and lower for each negative one, which can be 100% of them, and that isn't added. The few drawn atoms leave the zero of the shifts with a hole unsure by about 0.04 eV, or 8% of a shift of 0.5 eV. In five defects' cells, a cutoff of 600 eV or four k-points moved r²SCAN's shifts by at most 0.01 eV, or 2% of their mean size. Between gases, such shifts were within about 5% of those of PySCF with all electrons, though each metal had only two or three gases. No larger cell was tried, and no second code has repeated a film.", "lab_check": "Against hydroxyls' measured O 1s shifts in eight crystalline hydroxides and oxyhydroxides, r²SCAN's were 14% (0.16 eV) off on average, mostly too small, which passes our bar of 25%. LAK's and HSE06's were 12% off. In amorphous InGaZnO₄, ZnGa₂O₄ and ZnAl₂O₄, seven separations of O 1s from a metal's line, less the same in that metal's own oxide, were 92% (0.23 eV) off in r²SCAN, which misses that bar, though the sources themselves scatter by 0.1 to 0.3 eV. The shifts of metal–metal bonds in GaSe and InSe had the right sign and were 33% too small, but are too few for a test. No shift at a vacancy or a hydride was checked.", "series": "XPS shifts: oxygen vacancies in amorphous In–Ga–Zn oxide (In:Ga:Zn = 1:4:1)", "cell": {"name": "cell 4, site 108", "atoms_with_no_defect": "In12 Ga48 Zn12 O102", "side_Å": 12.87, "film's_density_g/cm³": 5.53}, "charge": "+2", "metals_about_the_vacant_site_in_the_perfect_film": "Ga2Zn", "atoms_within_4_Å_of_the_defect_or_described_below,_by_their_numbers_in_this_cell,_xyz_in_Å": "the vacant site: 0.00 0.00 0.00; Ga 21: -1.18 -1.13 -0.08; O 108: -1.17 0.46 1.08; Ga 34: 0.21 0.83 2.22; O 163: -1.85 -0.11 -1.64; O 152: 1.81 0.12 1.76; O 157: -0.19 -2.24 -1.34; O 97: 0.01 -2.22 1.40; Zn 63: -0.67 1.25 -2.25; Ga 39: 1.75 -1.73 1.64; O 93: 1.18 1.15 -2.90; O 168: -2.77 -1.93 0.43; O 145: 2.67 -2.19 0.12; Ga 20: 1.60 -2.80 -1.29; O 102: -1.40 2.95 -1.57; O 154: 0.44 2.67 2.42; O 160: 3.29 0.90 -1.32; Ga 49: -2.93 0.99 2.15; Ga 27: 2.60 -0.06 -2.77; O 80: 1.31 3.65 -0.38; O 151: -0.32 0.25 3.93; Ga 55: 2.70 2.68 -1.17", "about_this_form": ["The perfect film here is a lower form of the cell, to which the search for this defect led, though the drawn atoms are the first form's.", "The film doesn't go back once this defect is undone, so its changes include a lasting rearrangement."], "atoms": [{"line": "O 1s of atom 97", "is": "the most changed O within 4 Å", "neighbours_(and_how_many_O_each_metal_has)": "Ga at 1.82 Å (4 O), Ga at 1.87 Å (4 O), Ga at 2.19 Å (5 O)", "from_the_defect_Å": 2.62, "in_the_perfect_film": "Ga at 1.80 Å (4 O), Ga at 1.81 Å (4 O)", "moved_from_there_Å": 0.34, "initial-state_shift_in_r²SCAN_eV": 0.57, "of_which_the_change_from_the_perfect_film_eV": 0.89, "shift_with_the_hole_eV": {"r²SCAN": 0.62, "LAK": 0.65, "HSE06": 0.65}}, {"line": "Zn 2p of atom 63", "is": "the most changed metal within 4 Å", "neighbours": "O at 1.90, 1.96, 1.98 and 2.10 Å; nearest metal Ga at 2.89 Å", "from_the_defect_Å": 2.66, "in_the_perfect_film": "O at 1.99, 2.03, 2.04, 2.06 and 2.20 Å; nearest metal Ga at 2.84 Å", "moved_from_there_Å": 0.79, "initial-state_shift_in_r²SCAN_eV": 0.69, "of_which_the_change_from_the_perfect_film_eV": 1.01, "shift_with_the_hole_eV": {"r²SCAN": 0.72, "LAK": 0.72, "HSE06": 0.76}}], "other_atoms_within_4_Å": {"columns": "the atom (and its neighbours), its distance from the defect in Å, its initial-state shift in r²SCAN, and the change in that from the perfect film, in eV", "rows": ["Ga 21 (5 O, was 4 O) 1.63 0.64 0.78", "O 108 (Ga3) 1.65 0.35 0.53", "Ga 34 (4 O, was 5 O) 2.38 0.25 0.22", "O 163 (Ga2Zn) 2.48 0.14 0.55", "O 152 (InGa2) 2.53 0.35 0.55", "O 157 (Ga3) 2.62 0.61 0.17", "Ga 39 (4 O) 2.96 0.10 0.30", "O 93 (Ga2Zn) 3.33 0.61 0.30", "O 168 (InGa2) 3.40 0.42 0.11", "O 145 (Ga3) 3.46 0.63 0.17", "Ga 20 (4 O) 3.47 -0.03 -0.08", "O 102 (Ga2Zn, was InGa2Zn) 3.63 0.47 0.39", "O 154 (Ga3, was Ga4) 3.64 0.94 0.17", "O 160 (Ga3) 3.65 0.70 -0.01", "Ga 49 (5 O) 3.77 0.60 0.35", "Ga 27 (4 O) 3.80 0.12 -0.04", "O 80 (Ga3, was Ga2Zn) 3.90 0.64 0.80", "O 151 (Ga3) 3.95 0.54 0.65", "Ga 55 (4 O) 3.98 0.17 -0.02"]}, "initial-state_shifts_in_r²SCAN_of_the_cell's_101_O": {"mean_change_from_the_perfect_film_of_the_13_within_4_Å_eV": 0.41, "greatest_eV": {"here": 1.08, "at_the_same_sites_in_the_perfect_film": 0.96}, "number_over_+0.8_eV": {"here": 6, "at_the_same_sites_in_the_perfect_film": 5}}, "rough_addition_to_the_shifts_beside_the_defect_if_it_were_alone,_with_no_background_or_free_carriers,_as_a_point_charge_in_the_film's_calculated_static_permittivity_eV": 0.44, "mean_seconds_for_one_hole_on_16_vCPUs,_with_the_last_two_starting_from_r²SCAN's_orbitals": {"the start in PBEsol": 325, "r²SCAN": 560, "LAK": 534, "HSE06": 2809}, "run_times": ["r²SCAN ground state, with core levels and field gradients, in VASP, 2 runs (173 to 174 atoms): 842 to 986 s each on 16 vCPUs (AMD EPYC).", "single points with a core hole in r²SCAN, then LAK, then HSE06, in VASP, 2 runs (173 atoms): 3,228 to 5,232 s each on 16 vCPUs (AMD EPYC, Intel Xeon).", "LAK ground state, with core levels and field gradients, in VASP (173 atoms): 903 s on 16 vCPUs (AMD EPYC).", "HSE06 ground state, with core levels and field gradients, in VASP (173 atoms): 4,271 s on 16 vCPUs (AMD EPYC)."]}